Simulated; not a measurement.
{"formula": "Ti3MoIr", "space_group": "Cmcm", "property": "magnetic ground state among collinear orders", "method": {"name": "r²SCAN", "program": "dft", "known_error": "On metals with no moment on V to Ni or in an f shell in our tests, it told rightly whether a magnet has a net moment or is an antiferromagnet in 4 of 7, gave moments to 7 of 18 that have no magnetic order, and made weak magnets' moments several times too large. Its competing phases and elements may have used one too. Put on one zero, their energies agreed within 0.13 meV per atom in nine of ten, but about one magnetic run in fifty ended in another state."}, "notes": ["The moments are spins alone, and a site's is that within a sphere whose radius is about 0.4 of its atom's shortest bond.", "A label such as Ti1 counts that element's sites, in the structure's order.", "The values with spin–orbit coupling rest on a further run, with no atom moved and the spins started along c. All the others leave it out.", "r²SCAN can give a metal moments that are too large, or that the real one lacks, and can choose the wrong order."], "caution": "Some of these results are doubtful; see the notes after them.", "structure": {"cell": {"a": 4.439, "b": 15.83, "c": 4.44}, "sites": [["Ti", "4c", 0, 0.0589, 0.25], ["Ti", "4c", 0, 0.2499, 0.25], ["Ti", "4c", 0, 0.4406, 0.25], ["Mo", "4c", 0, 0.8499, 0.25], ["Ir", "4c", 0, 0.6501, 0.25]], "relaxed_in": "r²SCAN", "starting_structure": "a calculated one from the Alexandria database"}, "values": {"magnetic_order": "antiferromagnetic", "kind_of_order_is_decided_in_this_method": true, "net_moment_μB_per_formula_unit": 0.0, "site_moments_μB": {"Ti1": [0.45, -0.45], "Ti3": [0.5, -0.5], "Mo": [0.07, -0.07]}, "with_spin_orbit": {"sizes_of_spin_moments_μB": {"Ti": {"from": 0.0, "to": 0.5}}}, "without_it_on_the_same_k_points": {"sizes_of_spin_moments_μB": {"Ti": {"from": 0.0, "to": 0.5}}}, "list_of_orders": [{"order": "the ground state's order (spins opposed in none of the Ti1–Ti1 pairs at 2.90 Å, none at 4.44 Å, none of the Ti3–Ti3 pairs at 4.44 Å and all of the Ti1–Ti3 pairs at 6.04 Å)", "energy_meV_per_magnetic_atom": -7.5}, {"order": "parallel spins", "energy_meV_per_magnetic_atom": 0}, {"order": "spins opposed in none of the Ti1–Ti1 pairs at 2.90 Å and half at 4.44 Å (0.3 μB on only half of the Ti)", "energy_meV_per_magnetic_atom": 16.7}]}, "ground_state": {"method": "r²SCAN", "program": "dft", "energy_above_hull_meV_per_atom": 0}, "notes_on_the_results": {"notes": ["By their coarse meshes of k-points, the list's energies can be several meV off.", "Spins are parallel out to 5.31 Å, and opposed in all of the Ti1–Ti3 pairs at 6.04 Å and in none of the Ti1–Ti1 pairs at 6.28 Å. The spins form (010) layers 1.9 to 6.0 Å apart, two up and two down.", "This is the lowest state found from 22 collinear starts. The list's distances and energies, per magnetic atom, are from rougher runs with fewer k-points, on the structure relaxed from parallel spins. With the full k-points, and relaxed only where that promised a gain, this state lies 6.3 meV per magnetic atom below parallel spins. Relaxing this order promised next to no gain, so its structure is the one to which the parallel start relaxed. The list leaves out further states, from +19.2 up. The atoms that count as magnetic here are 2/3 of the Ti."]}}